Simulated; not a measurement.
{"formula": "BaMgZn", "space_group": "P2_1/c", "property": "relaxed structure and formation energy", "method": {"name": "r²SCAN", "program": "dft", "known_error": "On alloys and other crystals with few anions or none in our tests, it missed measured formation enthalpies by 0.05 eV per atom and volumes by 1.5% on average. Its competing phases and elements may have used any of our builds. Put on one zero, their energies agreed within 0.13 meV per atom in nine of ten, but about one magnetic run in fifty ended in another state."}, "notes": ["A learned potential took the relaxation's first steps, and DFT finished it. No distortion of lower symmetry was looked for, except any that an order of spins or orbitals brings, so the crystal may be unstable against one.", "The hull is built from a list of measured and predicted phases of these elements, in the same method. Most of those were relaxed by a learned potential and then loosely by DFT, which in a few left the potential's cell as it was.", "The states at the Fermi level are averaged over about 0.1 eV.", "The formation energy is relative to bcc Ba, hcp Mg and hcp Zn."], "structure": {"cell": {"a": 7.282, "b": 6.395, "c": 8.701, "beta": 111.45}, "sites": [["Ba", "4e", 0.1677, 0.1254, 0.3619], ["Mg", "4e", 0.4206, 0.61, 0.3051], ["Zn", "4e", 0.2266, 0.6237, 0.5367]], "relaxed_in": "r²SCAN", "before_relaxation": {"source": "a calculated one from the Alexandria database", "space_group": "P2_1/c", "cell": {"a": 7.177, "b": 6.355, "c": 8.937, "beta": 111.68}, "sites": [["Ba", "4e", 0.1773, 0.1157, 0.368], ["Mg", "4e", 0.4151, 0.6079, 0.3016], ["Zn", "4e", 0.2112, 0.6135, 0.5321]]}}, "values": {"formation_energy_eV_per_atom": -0.119, "energy_above_hull_meV_per_atom": 43, "cohesive_energy_eV_per_atom": 1.86, "band_gap_eV": 0.0, "states_at_fermi_level_per_eV_per_atom": 0.63, "unenhanced_sommerfeld_coefficient_mJ_per_K2_per_mol_of_atoms": 1.49, "density_g_per_cm3": 4.0, "volume_Å3_per_atom": 31.43, "magnetic_order": "none", "dimensions_of_bonding": 3, "is_polar": false, "nearest_neighbours_Å": {"Mg–Zn": 2.82, "Ba–Zn": 3.41}, "neighbours": {"Ba": "5 Zn at 3.41 to 3.67 Å, 6 Mg at 3.73 to 3.99 Å and 3 Ba (2 at 4.06 and 1 at 4.31 Å)", "Mg": "3 Zn (1 at 2.82 and 2 at 2.85 Å), 3 Mg (1 at 3.46 and 2 at 3.65 Å) and 6 Ba at 3.73 to 3.99 Å", "Zn": "3 Mg (1 at 2.82 and 2 at 2.85 Å), 5 Ba at 3.41 to 3.67 Å and 1 Zn at 3.50 Å"}, "lowest_mixture_of_other_formulas": [{"formula": "BaMg2", "space_group": "P6_3/mmc", "share_of_atoms": 0.5, "formation_energy_eV_per_atom": -0.097, "structure_is_from": "the Materials Project"}, {"formula": "Ba2Zn3", "space_group": "Immm", "share_of_atoms": 0.357, "formation_energy_eV_per_atom": -0.215, "structure_is_from": "Alexandria"}, {"formula": "BaZn5", "space_group": "Cmcm", "share_of_atoms": 0.143, "formation_energy_eV_per_atom": -0.26, "structure_is_from": "the Materials Project"}], "energy_above_that_mixture_meV_per_atom": 43}, "notes_on_the_results": {"notes": ["Another structure of this formula, one from Alexandria in space group C2/m, lies 12 meV per atom below the crystal. That structure has a formation energy of −0.131 eV per atom and 32.1 Å³ per atom, and is listed with 6 atoms in its primitive cell. On its own mesh of k-points, that structure's gap is zero in r²SCAN.", "No lower state came from starting with parallel spins."]}, "run_times": {"relaxation_and_ground_state": ["The learned potential PET-MAD, first guess at the structure, which DFT may not use (12 atoms): 10 s on 4 vCPUs (AMD EPYC).", "r²SCAN single point, 2 runs (12 atoms): 18 s (100 k-points, light settings) and 51 s (24 k-points, spin-polarised) on 4 vCPUs (Intel Xeon).", "r²SCAN single point, 3 runs (12 atoms): from 18 s (100 k-points, spin-polarised, light settings) to 42 s (240 k-points) on 16 vCPUs (Intel Xeon), summing to 87 s.", "r²SCAN relaxation (12 atoms, 100 k-points, 6 steps): 14 s on 16 vCPUs (AMD EPYC).", "r²SCAN single point with band energies (12 atoms, 120 k-points, bands at 198 k-points): 12 s on 16 vCPUs (AMD EPYC).", "Together these used 35 vCPU-minutes."]}}